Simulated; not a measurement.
{"formula": "NaClO2", "space_group": "C2/c", "property": "band gap under pressure", "method": {"name": "r²SCAN, from cells of slightly less and more volume with the shape and atoms relaxed, at 0 K", "program": "dft", "known_error": "In our tests of r²SCAN on nine mostly stiff crystals without moments, the gap's dE/d ln V was on average 1.0 eV from the measured one and its dE/dP 7 meV per GPa, though a soft crystal's error per GPa can be many times that."}, "notes": ["The remaining notes are on the crystal's structure and ground state.", "The gap in r²SCAN is typically 20 to 30% too narrow, by our tests."], "caution": "Some of these results are doubtful; see the notes after them.", "structure": {"cell": {"a": 6.517, "b": 6.386, "c": 6.43, "beta": 118.31}, "sites": [["Na", "4e", 0, 0.1294, 0.25], ["Cl", "4e", 0, 0.649, 0.25], ["O", "8f", 0.136, 0.2069, 0.6583]], "relaxed_in": "r²SCAN", "starting_structure": "a calculated one from the Materials Project"}, "values": {"gap_slope_with_pressure_meV_per_GPa": null, "gap_slope_with_log_volume_eV": null, "least_direct_gap_slope_with_log_volume_eV": null, "hydrostatic_bulk_modulus_GPa": 24.6}, "ground_state": {"method": "r²SCAN", "program": "dft", "energy_above_hull_meV_per_atom": 339, "band_gap_eV": 2.95, "magnetic_order": "none"}, "notes_on_the_results": {"notes": ["With 2% less and more volume (steps of 0.02 in ln V), and the shape and atoms relaxed, the pressure changes by +0.52 and −0.47 GPa, which is a bulk modulus of 24.6 GPa. Each 1% of volume changes a by 0.13%, b by 0.46% and c by 0.21%, and the angles too.", "The r²SCAN gap changes by −25 meV when squeezed and by +7 meV when stretched. Those make no single slope. The squeezed side alone gives a dE/d ln V of 1.24 eV and the stretched side 0.36, and neither counts as a result.", "The least direct gap changes by −25 meV when squeezed and by +7 meV when stretched. Those make no single slope. The squeezed side alone gives a dE/d ln V of 1.24 eV and the stretched side 0.36, and neither counts as a result."]}, "run_times": {"this_property": ["r²SCAN relaxation in a fixed cell, 7 runs (8 atoms, 360 k-points): from 5 s (1 step) to 15 s (4 steps) on 16 vCPUs, summing to 76 s.", "r²SCAN single point with band energies, 3 runs (8 atoms, 72 k-points, bands at 78 k-points): 11 to 15 s each on 4 vCPUs (Intel Xeon), summing to 40 s.", "Together these used 23 vCPU-minutes."]}}